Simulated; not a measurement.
{"formula": "La8ZnIn3", "space_group": "Cmc2_1", "property": "orbital make-up of the electronic states", "method": {"name": "r²SCAN, with Löwdin's projections of the states", "program": "our DFT code", "known_error": "In our tests on 61 crystals, our DFT code and VASP agreed within 0.05 eV on a centre and 1 point on a share nine times in ten, but another choice of orbitals often changes a share by 10 to 60% of itself, and typically moves a centre by 0.1 eV, or by 0.3 for an early metal's d and 0.7 for a metal's p."}, "notes": ["Our DFT code projects the states on free atoms' orbitals, made orthogonal by Löwdin's method, and our own script averages over energy, so counts and shares are approximate.", "A shell's centre is the mean energy of the middle 80% of its filled states, over all its element's atoms, and its marks are the means around their 10% and 90% points. Its count includes its share of the bonds, so a formally empty shell has one too.", "In our tests against measurement (in arXiv:1505.05245 and arXiv:2007.11150), r²SCAN put the d states of Zn and Cd 1.6 to 3.2 eV too high.", "Energies are from the Fermi level, and states are counted down to −12 eV, or −17 for La 5d, Zn 3d, In 5s and In 5p. A shell may have gaps between its marks, so its centre is a mean and needn't be a level. Weight in a distant band can pull a mark far out, and the centre too.", "Densities of states are of both spins, and are converged to about 5%, except beside narrow peaks and in dips. Those at the Fermi level are averaged over about 0.1 eV, so beside a steep edge they take in its tail.", "The rest of the states lies in shells that aren't named, such as most elements' outer s, or in no orbital, as between the atoms. Most metals' empty p shells aren't projected on, so their neighbours' counts and shares take in part of that weight.", "The d shell of La is wide enough to take in part of the neighbours' states, so its weight in the filled states and at the Fermi level can be too high.", "The f shell of La is empty in the free atom, so its count is mixed in from other states, and its weight in the filled states and at the Fermi level depends much on the projection.", "These states are calculated without spin–orbit coupling, which would split In 5p."], "structure": {"cell": {"a": 11.133, "b": 19.484, "c": 7.096}, "sites": [["La", "4a", 0, 0.0059, 0], ["La", "4a", 0, 0.1697, 0.2364], ["La", "4a", 0, 0.3331, 0.8188], ["La", "4a", 0, 0.4718, 0.4745], ["La", "8b", 0.2145, 0.2679, 0.4753], ["La", "8b", 0.2451, 0.4142, 0.2219], ["Zn", "4a", 0, 0.3317, 0.2577], ["In", "4a", 0, 0.1672, 0.7318], ["In", "8b", 0.2491, 0.0815, 0.228]], "relaxed_in": "r²SCAN", "starting_structure": "a guess, made by putting other elements into another crystal's structure, and relaxing or resizing it with learned potentials"}, "values": {"filled_shells": {"La 5d": {"electrons_per_atom": 2.3, "centre_eV": -1.32, "lower_mark_eV": -4.0, "upper_mark_eV": -0.3}, "La 4f": {"electrons_per_atom": 0.1, "centre_eV": -0.86, "lower_mark_eV": -2.8, "upper_mark_eV": -0.1}, "Zn 3d": {"electrons_per_atom": 9.9, "centre_eV": -7.2, "lower_mark_eV": -7.2, "upper_mark_eV": -7.2}, "In 5s": {"electrons_per_atom": 1.2, "centre_eV": -5.33, "lower_mark_eV": -5.7, "upper_mark_eV": -4.6}, "In 5p": {"electrons_per_atom": 2.2, "centre_eV": -1.35, "lower_mark_eV": -2.2, "upper_mark_eV": -0.5}}, "states_at_the_fermi_level_per_eV_per_atom": 1.11, "mean_states_per_eV_per_atom_in_ranges_from_the_fermi_level": {"−1.5 to 0 eV": 0.99, "−0.3 to 0 eV": 0.82, "0 to 0.3 eV": 1.25, "0 to 1.5 eV": 1.47}, "shares_at_the_fermi_level_percent": {"La 5d": 74, "In 5p": 9, "La 4f": 9, "In 5s": 1, "the rest": 7}, "states_at_the_fermi_level_per_eV_per_atom_of_its_element": {"La 5d": 1.24, "La 4f": 0.14, "Zn 3d": 0.029, "In 5s": 0.037, "In 5p": 0.4}}, "ground_state": {"method": "r²SCAN", "program": "our DFT code", "energy_above_hull_meV_per_atom": 0, "magnetic_order": "none"}, "notes_on_the_results": {"notes": ["Within 1.5 eV of the Fermi level the density of states, per eV and atom and averaged over about 0.1 eV, is highest (2.94) at the upper end of that range. Within 1.5 eV of the Fermi level it is lowest (0.46) at −0.35 eV."]}, "run_times": {"this_property": ["Our DFT code, r²SCAN single point with density of states (24 atoms, 80 k-points, 490-point k-mesh for the density of states): 9.5 min on 16 vCPUs (Intel Xeon)."]}}